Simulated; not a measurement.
{"formula": "FeMoO4", "space_group": "C2/m", "property": "dielectric response", "method": {"name": "r²SCAN+U (U = 2.5 eV on Fe and 2.7 eV on Mo) finite displacements for the vibrations and the Born charges, by forces and Berry phases, and PBEsol+U (U = 3.5 eV on Fe and 4.38 eV on Mo) perturbation theory for the electronic permittivity, at 0 K, in its magnetic order", "program": "dft", "known_error": "In our tests on magnetic insulators, nearly all with a U, PBEsol's electronic permittivity on its own structures was typically 17% above the measured one (17 crystals, whose mean errors ran from 5 to 40%), and in CrN, where it stood in as it does here, both permittivities were about 35% above those of one measured film."}, "notes": ["The indices and the reflectance, at normal incidence, hold well below the gap and above the vibrations, and the polarisability is by Clausius and Mossotti's relation. A single permittivity is a mean over directions, and the single index and the reflectance follow from the mean electronic permittivity. The principal indices are listed lowest first, and the birefringence is their spread.", "Tensors have x along a and y in the plane of a and b, and a Born tensor is that of the atom at its site's listed position, with a row for each direction of the field. An element's sites are numbered in the structure's order.", "The listed frequencies are harmonic, at Γ and transverse, with each degenerate set given once, and a negative one is imaginary. Stability away from Γ wasn't calculated.", "The remaining notes are on the crystal's structure and ground state.", "In our tests on oxides, the gap in r²SCAN with a U missed measured ones by 0.5 eV on average, and was about as often too wide as too narrow.", "r²SCAN+U can choose the wrong magnetic order, or give one to a crystal that really has none."], "caution": "Some of these results are doubtful; see the notes after them.", "structure": {"cell": {"a": 10.35, "b": 9.374, "c": 7.111, "beta": 106.38}, "sites": [["Fe", "4g", 0, 0.1822, 0], ["Fe", "4i", 0.2042, 0, 0.3569], ["Mo", "4h", 0, 0.2483, 0.5], ["Mo", "4i", 0.2669, 0, 0.8995], ["O", "4i", 0.1406, 0, 0.0371], ["O", "4i", 0.1934, 0, 0.6436], ["O", "8j", 0.0428, 0.153, 0.3041], ["O", "8j", 0.1365, 0.3461, 0.0367], ["O", "8j", 0.139, 0.3549, 0.6068]], "relaxed_in": "r²SCAN+U (U = 2.5 eV on Fe and 2.7 eV on Mo)", "starting_structure": "a calculated one from the Materials Project"}, "values": {"static_permittivity": null, "electronic_permittivity": 4.39, "ionic_permittivity": null, "refractive_index": 2.1, "principal_refractive_indices": [2.05, 2.081, 2.157], "birefringence": 0.107, "reflectance_below_the_gap": 0.125, "electronic_polarisability_Å3_per_formula_unit": 10.5, "static_permittivity_tensor": null, "electronic_permittivity_tensor": [[4.52, 0, -0.2], [0, 4.33, 0], [-0.2, 0, 4.33]], "born_charges_e": [{"site": "Fe1", "mean": 2.82, "tensor": [[2.58, 0, -0.34], [0, 2.69, 0], [0.01, 0, 3.19]]}, {"site": "Fe2", "mean": 2.82, "tensor": [[3.04, 0, -0.04], [0, 3.0, 0], [-0.11, 0, 2.41]]}, {"site": "Mo1", "mean": 4.27, "tensor": [[4.57, 0, -0.54], [0, 4.1, 0], [-0.17, 0, 4.14]]}, {"site": "Mo2", "mean": 4.22, "tensor": [[4.33, 0, -0.09], [0, 3.93, 0], [-0.17, 0, 4.39]]}, {"site": "O1", "mean": -2.29, "tensor": [[-3.11, 0, 1.1], [0, -1.56, 0], [1.15, 0, -2.21]]}, {"site": "O2", "mean": -1.76, "tensor": [[-1.03, 0, -0.48], [0, -1.02, 0], [-0.44, 0, -3.24]]}, {"site": "O3", "mean": -2.07, "tensor": [[-1.86, 0.91, 1.05], [0.76, -1.76, -0.74], [0.6, -0.62, -2.61]]}, {"site": "O4", "mean": -1.47, "tensor": [[-1.42, -1.13, -0.22], [-0.86, -2.14, -0.43], [-0.29, -0.41, -0.83]]}, {"site": "O5", "mean": -1.49, "tensor": [[-1.91, -0.99, -0.63], [-1.1, -1.67, -0.57], [-0.44, -0.32, -0.9]]}], "infrared_active_frequencies_cm-1": [64, 75, 109, 127, 141, 157, 169, 188, 206, 218, 226, 247, 253, 270, 278, 284, 296, 296, 300, 324, 342, 342, 366, 392, 404, 703, 769, 781, 860, 917, 922, 937, 945], "permittivity_that_each_adds": null, "other_optical_frequencies_cm-1": [-42, 53, 78, 82, 94, 97, 111, 120, 139, 161, 167, 170, 209, 230, 239, 252, 255, 275, 285, 290, 301, 332, 333, 345, 346, 357, 373, 413, 694, 730, 812, 818, 876, 884, 950, 953], "highest_polar_longitudinal_frequency_cm-1": 985}, "measured": ["Measured on FeMoO4 (C2/m): highest zone-centre phonon 926 cm⁻¹ (nanostructure, Raman)."], "ground_state": {"method": "r²SCAN+U", "program": "dft", "energy_above_hull_meV_per_atom": 19, "magnetic_order": "antiferromagnetic"}, "notes_on_the_results": {"notes": ["Perturbation theory here doesn't take r²SCAN with spin, so the electronic permittivity is PBEsol+U's, on the same structure. HSE06 gave no electronic permittivity. The hybrid's run starts from a semilocal one with whole bands filled, and that did not reach self-consistency, as can happen where it has no gap. So PBEsol stood in for HSE06, with a U of 3.5 eV on Fe and 4.38 eV on Mo. In our tests PBEsol+U's value was 8 to 34% above HSE06's in seven magnets, and 81% in one with a narrow gap, so it doesn't compare well with another crystal's in HSE06.", "The static permittivity is too unsure to count as a result. A vibration at Γ is imaginary, at 42i cm⁻¹, so in r²SCAN+U the crystal would distort, unless zero-point motion or heat holds it. The ions' response holds only at a minimum. Moving the atoms along the vibration at 42i cm⁻¹ would lower the space group to P-1. As calculated, the static permittivity would be 9.68 along b, and from 8.20 to 9.98 in the plane of a and c, with a mean of 9.29.", "The lowest optical vibration's kinetic energy is 73% O, 17% Fe and 10% Mo, and the highest one's 96% O.", "By site, the lowest vibration's kinetic energy is 44% O5, 14% O3 and 14% Fe2.", "The structure's symmetry forbids piezoelectricity.", "A comparison in PBEsol, with a U of 3.5 eV on Fe and 4.38 eV on Mo, on the crystal relaxed again, gave no result. One of its runs stopped before its end. That relaxation, and any run in PBEsol with phonons or Berry phases, count in this record's times, but not in its values.", "The remaining notes are on the crystal's structure and ground state.", "Another structure of this formula, one built by analogy with a form of MnMoO₄, in space group P2/c, lies 11 meV per atom below the crystal."]}, "run_times": {"this_property": ["r²SCAN+U finite-difference Γ-point phonons with their ground state (48 atoms, 24 k-points, spin-polarised): 4.9 h on 16 vCPUs (AMD EPYC).", "r²SCAN+U single point with Berry-phase polarisation, 41 runs (48 atoms, 48 k-points, spin-polarised): 6.8 to 24 min each on 16 vCPUs (AMD EPYC), summing to 11 h.", "HSE06 single point (48 atoms, 9 k-points, spin-polarised): 16 min on 16 vCPUs (AMD EPYC).", "HSE06 DFPT permittivity and Born charges with their ground state, with its SCF unconverged, 2 runs (48 atoms, 9 k-points, spin-polarised): 2.0 to 3.8 min each on 32 vCPUs (AMD EPYC).", "PBEsol+U single point, 3 runs (48 atoms, spin-polarised): from 39 s (18 k-points) to 92 s (60 k-points) on 4 vCPUs, summing to 3.1 min.", "PBEsol+U single point (48 atoms, 60 k-points, spin-polarised): 34 s on 16 vCPUs (AMD EPYC).", "PBEsol+U search for the lowest filling of the orbitals (48 atoms, 6 k-points, spin-polarised, light settings): 8.8 min on 16 vCPUs (AMD EPYC).", "PBEsol+U single point with band energies, 3 runs (48 atoms, 60 k-points, spin-polarised): from 54 s (bands at 28 k-points) to 2.0 min (bands at 55 k-points) on 16 vCPUs (AMD EPYC), summing to 4.6 min.", "PBEsol+U single point with band energies (48 atoms, 60 k-points, bands at 28 k-points, spin-polarised): 2.2 min on 4 vCPUs (Intel Xeon 6975P-C).", "PBEsol+U DFPT permittivity and Born charges with their ground state (48 atoms, 24 k-points, 64-point k-mesh for the field's response in a reduced basis, spin-polarised): 14 min on 32 vCPUs (AMD EPYC).", "PBEsol+U relaxation (48 atoms, 18 k-points, spin-polarised, 6 steps): 2.2 min on 4 vCPUs (Intel Xeon 6975P-C).", "PBEsol+U DFPT Γ-point phonons, permittivity and Born charges with their ground state, unfinished (48 atoms, 24 k-points, spin-polarised): 2.7 h on 16 vCPUs (AMD EPYC).", "Together these used 314 vCPU-hours."]}}